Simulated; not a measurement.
{"formula": "Mn2IrGa", "space_group": "P4/mmm", "property": "electric field gradients and quadrupole couplings", "method": {"name": "r²SCAN", "program": "dft", "known_error": "These runs use the DFT code's usual PAW data, as the ground state did."}, "notes": ["The gradients are for atoms at rest. Vzz is the tensor's principal value of largest size. A coupling is the size of eQVzz/h, for the isotope's tabulated quadrupole moment Q (Stone, IAEA, INDC(NDS)-0833, 2021).", "Spin–orbit coupling is left out, which can move the gradients at and beside Ir. In our tests it moved some heavy elements' by next to nothing, and Bi's in Bi₂Se₃ by over half.", "The gradients are those of the magnetic state, whose order, uneven filling of the orbitals or slight distortion can give a site a gradient or an asymmetry that the structure's symmetry forbids. Where it makes a site's atoms differ, the largest is given. An NQR line leaves out the hyperfine field of that order, which would split it.", "The remaining notes are on the crystal's structure and ground state.", "r²SCAN can give a metal moments that are too large, or that the real one lacks, and can choose the wrong order.", "r²SCAN's large moments on Mn made several metals' volumes over 5% too large in our tests."], "caution": "Some of these results are doubtful; see the notes after them.", "structure": {"cell": {"a": 3.759, "c": 3.963}, "sites": [["Mn", "2e", 0, 0.5, 0.5], ["Ir", "1a", 0, 0, 0], ["Ga", "1c", 0.5, 0.5, 0]], "relaxed_in": "r²SCAN", "starting_structure": "a calculated one from the Alexandria database"}, "values": {"sites": {"Mn": {"Vzz_1e21_V_per_m2": 4.43, "asymmetry": 0.37, "isotope": "55Mn", "quadrupole_coupling_size_MHz": 35.3, "highest_NQR_line_MHz": 10.3}, "Ir": {"Vzz_1e21_V_per_m2": -24.1, "asymmetry": 0.0, "Vzz_axis": "along c", "isotope": "191Ir", "quadrupole_coupling_size_MHz": 476, "highest_NQR_line_MHz": 238}, "Ga": {"Vzz_1e21_V_per_m2": 1.72, "asymmetry": 0.0, "isotope": "69Ga", "quadrupole_coupling_size_MHz": 7.13, "highest_NQR_line_MHz": 3.56}}}, "ground_state": {"method": "r²SCAN", "program": "dft", "energy_above_hull_meV_per_atom": 0, "magnetic_order": "antiferromagnetic"}, "notes_on_the_results": {"notes": ["By Löwdin's projections in the DFT code, Ir's d orbitals hold 8.19 electrons, and dxy + dx²−y² − (dxz + dyz)/2 − dz² is −0.12, with z along the axis of Vzz. These counts move charge from anions to cations, so they compare only between sites with like neighbours, and to about 0.03 electron. A positive imbalance makes Vzz more positive, but uneven p orbitals, which aren't counted, often outweigh it.", "The gradient at Ir is less sure than the known error says.", "At Mn and Ga, a coarser mesh of k-points may change the gradient by up to a quarter, or by 0.04 × 10²¹ V/m² where it is small."]}, "run_times": {"this_property": ["r²SCAN single point with electric field gradients (8 atoms, 3,388 k-points, spin-polarised): 44 s on 16 vCPUs (Intel Xeon).", "r²SCAN single point with electric field gradients on a coarser k-mesh as a check (8 atoms, 1,620 k-points, spin-polarised): 79 s on 4 vCPUs (Intel Xeon).", "r²SCAN single point (8 atoms, 784 k-points, spin-polarised): 40 s on 4 vCPUs (Intel Xeon).", "Together these used 20 vCPU-minutes."]}}